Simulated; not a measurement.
{"formula": "Rb2SrZn2S4", "space_group": "C2/m", "property": "effective masses", "method": {"name": "r²SCAN+rVV10 without spin–orbit coupling or phonons, as the bare bands' conductivity masses, averaged over each edge's carriers at 300 K", "program": "The DFT code and BoltzTraP2 26.3.1", "known_error": "In our tests against HSE06 with spin–orbit coupling, r²SCAN's mean masses were 8% off for the electrons of 12 semiconductors and 13% off for the holes of nine, which were mostly too light."}, "notes": ["A carrier's mass is the harmonic mean over directions.", "The distance to the next band is the least at one k-point, among the states within 0.1 eV of the edge.", "Coordinates of k are in the reciprocal axes of the conventional cell.", "The remaining notes are on the crystal's structure and ground state.", "The gap in r²SCAN+rVV10 is typically 20 to 30% too narrow, by our tests."], "values": {"electron_mass_mₑ": 0.31, "electron_masses_by_direction_mₑ": {"along b": 0.26, "at 19° from a": 0.33, "at 19° from the normal to the ab plane": 0.36}, "electron_density_of_states_mass_mₑ": 0.31, "effective_density_of_conduction_states_at_300_K_per_cm3": 4.3e+18, "conduction_bottom_at": "Γ", "distance_to_the_next_conduction_band_eV": 0.49, "hole_mass_mₑ": 1.2, "hole_masses_by_direction_mₑ": {"along b": 0.43, "at 10° from the normal to the ab plane": 8.3, "at 10° from a": 18}, "hole_density_of_states_mass_mₑ": 2.8, "effective_density_of_valence_states_at_300_K_per_cm3": 1.2e+20, "valence_top_at": "zone-boundary point k = (1, 0, −0.5)", "distance_to_the_next_valence_band_eV": 0.11}, "structure": {"cell": {"a": 15.666, "b": 4.047, "c": 7.878, "beta": 110.77}, "sites": [["Rb", "4i", 0.1268, 0, 0.5431], ["Sr", "2a", 0, 0, 0], ["Zn", "4i", 0.3274, 0, 0.0293], ["S", "4i", 0.2086, 0, 0.1576], ["S", "4i", 0.4705, 0, 0.2397]], "relaxed_in": "r²SCAN+rVV10", "starting_structure": "a calculated one from the Alexandria database"}, "ground_state": {"method": "r²SCAN+rVV10", "program": "dft", "energy_above_hull_meV_per_atom": 22, "magnetic_order": "none"}, "run_times": {"this_property": ["r²SCAN+rVV10 single point with band energies, 5 runs (9 atoms, 48 k-points): from 4 s (bands at 72 k-points) to 18 s (bands at 320 k-points) on 16 vCPUs, summing to 57 s.", "BoltzTraP2, band interpolation and Boltzmann transport (9 atoms, 4 bands, 544 irreducible k-points): 5 s on 4 vCPUs (AMD EPYC).", "Together these used 16 vCPU-minutes."]}}